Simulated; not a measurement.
{"formula": "Hf4MnPd15", "space_group": "P4/mmm", "property": "electric field gradients and quadrupole couplings", "method": {"name": "r²SCAN", "program": "our DFT code", "known_error": "In our tests on 74 crystals, none a known magnet or with a U, 83 quadrupole couplings lay typically 10% from the measured ones, but small ones can be far off, and in four salts with nearly degenerate d orbitals Fe's Mössbauer splittings were mostly 1.6 to 3 times too large."}, "notes": ["The gradients are for atoms at rest. Vzz is the tensor's principal value of largest size. A coupling is the size of eQVzz/h, for the isotope's tabulated quadrupole moment Q (Stone, IAEA, INDC(NDS)-0833, 2021). A site's number counts its element's sites in the structure's order.", "Spin–orbit coupling is left out, which can move the gradients at and beside Hf. In our tests it moved some heavy elements' by next to nothing, and Bi's in Bi₂Se₃ by over half.", "The gradients are those of the magnetic state, whose order, uneven filling of the orbitals or slight distortion can give a site a gradient or an asymmetry that the structure's symmetry forbids. Where it makes a site's atoms differ, the largest is given. An NQR line leaves out the hyperfine field of that order, which would split it.", "The remaining notes are on the crystal's structure and ground state.", "r²SCAN can give a metal moments that are too large, or that the real one lacks, and can choose the wrong order."], "caution": "Some of these results are doubtful; see the notes after them.", "structure": {"cell": {"a": 3.971, "c": 19.811}, "sites": [["Hf", "2g", 0, 0, 0.1942], ["Hf", "2g", 0, 0, 0.3985], ["Mn", "1a", 0, 0, 0], ["Pd", "1c", 0.5, 0.5, 0], ["Pd", "2e", 0, 0.5, 0.5], ["Pd", "2h", 0.5, 0.5, 0.2], ["Pd", "2h", 0.5, 0.5, 0.4], ["Pd", "4i", 0, 0.5, 0.0995], ["Pd", "4i", 0, 0.5, 0.2997]], "relaxed_in": "r²SCAN", "starting_structure": "a guess, made by putting other elements into another crystal's structure, and relaxing or resizing it with learned potentials"}, "values": {"sites": {"Hf1": {"Vzz_1e21_V_per_m2": null}, "Hf2": {"Vzz_1e21_V_per_m2": -0.31, "asymmetry": 0.0, "isotope": "177Hf", "quadrupole_coupling_size_MHz": 25.4, "highest_NQR_line_MHz": 5.43}, "Mn": {"Vzz_1e21_V_per_m2": 0.49, "asymmetry": 0.0, "Vzz_axis": "along c", "isotope": "55Mn", "quadrupole_coupling_size_MHz": 3.95, "highest_NQR_line_MHz": 1.18}, "Pd1": {"Vzz_1e21_V_per_m2": -4.48, "asymmetry": 0.0, "isotope": "105Pd", "quadrupole_coupling_size_MHz": 71.5, "highest_NQR_line_MHz": 21.4}, "Pd2": {"Vzz_1e21_V_per_m2": -9.41, "asymmetry": 0.06, "isotope": "105Pd", "quadrupole_coupling_size_MHz": 150, "highest_NQR_line_MHz": 45.0}, "Pd3": {"Vzz_1e21_V_per_m2": -9.69, "asymmetry": 0.0, "isotope": "105Pd", "quadrupole_coupling_size_MHz": 155, "highest_NQR_line_MHz": 46.4}, "Pd4": {"Vzz_1e21_V_per_m2": -9.46, "asymmetry": 0.0, "isotope": "105Pd", "quadrupole_coupling_size_MHz": 151, "highest_NQR_line_MHz": 45.3}, "Pd5": {"Vzz_1e21_V_per_m2": -7.93, "asymmetry": 0.13, "isotope": "105Pd", "quadrupole_coupling_size_MHz": 127, "highest_NQR_line_MHz": 37.8}, "Pd6": {"Vzz_1e21_V_per_m2": -9.19, "asymmetry": 0.03, "isotope": "105Pd", "quadrupole_coupling_size_MHz": 147, "highest_NQR_line_MHz": 44.0}}}, "ground_state": {"method": "r²SCAN", "program": "our DFT code", "energy_above_hull_meV_per_atom": 0, "magnetic_order": "ferromagnetic", "kind_of_order_is_decided_in_this_method": false}, "notes_on_the_results": {"notes": ["In 10²¹ V/m², Vzz comes out as −0.12 (asymmetry 0.00) at Hf1. That isn't given as a value, since it changes much with the k-points.", "At Mn, a coarser mesh of k-points changes the gradient by 10%.", "By Löwdin's projections, Mn's d orbitals hold 5.39 electrons, and dxy + dx²−y² − (dxz + dyz)/2 − dz² is 0.00, with z along the axis of Vzz. These counts move charge from anions to cations, so they compare only between sites with like neighbours, and to about 0.03 electron. A positive imbalance makes Vzz more positive, but uneven p orbitals, which aren't counted, often outweigh it.", "The gradient at Pd1, Pd2, Pd3, Pd4, Pd5 and Pd6 is what is left of large parts that cancel. In our repeats of gradients over 0.3 × 10²¹ V/m² that passed our other checks, our DFT code's and VASP's sizes differed by over a quarter at 3 of 36 sites of Pd and 12 of 55 of Pt.", "At Hf2, Pd1, Pd2, Pd3, Pd4, Pd5 and Pd6, a coarser mesh of k-points may change the gradient by up to a quarter, or by 0.04 × 10²¹ V/m² where it is small.", "The remaining notes are on the crystal's structure and ground state.", "The magnetic order is undecided, since the lowest states are too close to rank with confidence."]}, "run_times": {"this_property": ["Our DFT code, r²SCAN single point with electric field gradients, 2 runs (20 atoms, spin-polarised): 3.4 min (324 k-points) and 3.5 min (676 k-points) on 16 vCPUs (Intel Xeon).", "Our DFT code, r²SCAN single point (20 atoms, 676 k-points, spin-polarised): 3.2 min on 16 vCPUs (Intel Xeon).", "Together these used 2.7 vCPU-hours."]}}